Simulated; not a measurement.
{"formula": "Fe3B", "space_group": "Pnma", "property": "orbital make-up of the electronic states", "method": {"name": "r²SCAN, with Löwdin's projections of the states", "program": "our DFT code", "known_error": "In our tests on 61 crystals, our DFT code and VASP agreed within 0.05 eV on a centre and 1 point on a share nine times in ten, but another choice of orbitals often changes a share by 10 to 60% of itself, and typically moves a centre by 0.1 eV, or by 0.3 for an early metal's d and 0.7 for a metal's p."}, "notes": ["Our DFT code projects the states on free atoms' orbitals, made orthogonal by Löwdin's method, and our own script averages over energy, so counts and shares are approximate.", "A shell's centre is the mean energy of the middle 80% of its filled states, over all its element's atoms, and its marks are the means around their 10% and 90% points. Its count includes its share of the bonds, so a formally empty shell has one too.", "Energies are from the Fermi level, and states are counted down to −12 eV, or −17 for B 2p. A shell may have gaps between its marks, so its centre is a mean and needn't be a level. Weight in a distant band can pull a mark far out, and the centre too.", "Densities of states are of both spins, and are converged to about 5%, except beside narrow peaks and in dips. Those at the Fermi level are averaged over about 0.1 eV, so beside a steep edge they take in its tail.", "The rest of the states lies in shells that aren't named, such as most elements' outer s, or in no orbital, as between the atoms. Most metals' empty p shells aren't projected on, so their neighbours' counts and shares take in part of that weight.", "The remaining notes are on the crystal's structure and ground state.", "r²SCAN puts the magnetic metals Cr, Fe and Co too low in energy beside many of their compounds, so one that has been made can seem unstable, most of all where that element is among its competing phases.", "r²SCAN can give a metal moments that are too large, or that the real one lacks, and can choose the wrong order."], "structure": {"cell": {"a": 5.491, "b": 6.702, "c": 4.322}, "sites": [["Fe", "4c", 0.0195, 0.25, 0.1087], ["Fe", "8d", 0.176, 0.0552, 0.6459], ["B", "4c", 0.386, 0.25, 0.9209]], "relaxed_in": "r²SCAN", "starting_structure": "a calculated one from the Materials Project"}, "values": {"filled_shells": {"Fe 3d": {"electrons_per_atom": 6.7, "centre_eV": -2.89, "lower_mark_eV": -5.2, "upper_mark_eV": -1.1}, "B 2p": {"electrons_per_atom": 2.9, "centre_eV": -4.56, "lower_mark_eV": -6.7, "upper_mark_eV": -1.8}}, "states_at_the_fermi_level_per_eV_per_atom": 0.43, "mean_states_per_eV_per_atom_in_ranges_from_the_fermi_level": {"−1.5 to 0 eV": 0.68, "−0.3 to 0 eV": 0.35, "0 to 0.3 eV": 0.53, "0 to 1.5 eV": 0.67}, "shares_at_the_fermi_level_percent": {"Fe 3d": 80, "B 2p": 11, "the rest": 9}, "states_at_the_fermi_level_per_eV_per_atom_of_its_element": {"Fe 3d": 0.45, "B 2p": 0.19}}, "ground_state": {"method": "r²SCAN", "program": "our DFT code", "energy_above_hull_meV_per_atom": 21, "magnetic_order": "ferromagnetic"}, "notes_on_the_results": {"notes": ["Within 1.5 eV of the Fermi level the density of states, per eV and atom and averaged over about 0.1 eV, is highest (1.50) at the lower end of that range. Within 1.5 eV of the Fermi level it is lowest (0.30) at −0.25 eV."]}, "run_times": {"this_property": ["Our DFT code, r²SCAN single point with density of states (16 atoms, 336 k-points, 1,800-point k-mesh for the density of states, spin-polarised): 2.0 min on 16 vCPUs (AMD EPYC)."]}}